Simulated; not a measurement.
{"formula": "ScHf4Ru5", "space_group": "P4/mmm", "property": "Mössbauer parameters", "of": {"nucleus": "99Ru"}, "method": {"name": "r²SCAN", "program": "dft", "known_error": "In our tests its isomer shifts missed 11 measured ones by 0.06 mm/s on average, of a range of 1.9."}, "notes": ["The parameters are for atoms at rest. Velocities are for the γ ray of 89.4 keV. The coupling is eQVzz, for the excited level's tabulated quadrupole moment Q of +231 mb (Stone, IAEA, INDC(NDS)-0833, 2021). A site's number counts its element's sites in the structure's order.", "The isomer shift is against Ru metal, from the density at the nucleus by a straight line that is fitted to the measured shifts of 11 sites. Four of those are complex ions, which we calculated in salts of our own choice. We haven't compared this nucleus's calculated couplings with measured ones.", "Spin–orbit coupling is left out, which can move the gradients at and beside Hf. In our tests it moved some heavy elements' by next to nothing, and Bi's in Bi₂Se₃ by over half."], "values": {"sites": {"Ru1": {"isomer_shift_mm_per_s": -0.1, "quadrupole_coupling_mm_per_s": -0.03, "Vzz_1e21_V_per_m2": -0.41, "asymmetry": 0, "Vzz_axis": "along c"}, "Ru2": {"isomer_shift_mm_per_s": -0.1, "quadrupole_coupling_mm_per_s": 0.04, "Vzz_1e21_V_per_m2": 0.46, "asymmetry": 0, "Vzz_axis": "along c"}, "Ru3": {"isomer_shift_mm_per_s": -0.1, "quadrupole_coupling_mm_per_s": -0.06, "Vzz_1e21_V_per_m2": -0.72, "asymmetry": 0, "Vzz_axis": "along c"}}, "mean_isomer_shift_mm_per_s": -0.1}, "structure": {"cell": {"a": 3.225, "c": 16.135}, "sites": [["Sc", "1a", 0, 0, 0], ["Hf", "2g", 0, 0, 0.197], ["Hf", "2g", 0, 0, 0.3991], ["Ru", "1d", 0.5, 0.5, 0.5], ["Ru", "2h", 0.5, 0.5, 0.1028], ["Ru", "2h", 0.5, 0.5, 0.301]], "relaxed_in": "r²SCAN", "starting_structure": "a calculated one from the Alexandria database"}, "ground_state": {"method": "r²SCAN", "program": "dft", "energy_above_hull_meV_per_atom": 6, "magnetic_order": "none"}, "notes_on_the_results": {"notes": ["At Ru2, a coarser mesh of k-points changes the quadrupole coupling by 0.01 mm/s.", "By Löwdin's projections, Ru1's d orbitals hold 7.42 electrons, and dxy + dx²−y² − (dxz + dyz)/2 − dz² is 0.00, with z along the axis of Vzz; Ru2's d orbitals hold 7.49 electrons, and dxy + dx²−y² − (dxz + dyz)/2 − dz² is −0.01, with z along the axis of Vzz; Ru3's d orbitals hold 7.43 electrons, and dxy + dx²−y² − (dxz + dyz)/2 − dz² is 0.00, with z along the axis of Vzz. These counts move charge from anions to cations, so they compare only between sites with like neighbours, and to about 0.03 electron. A positive imbalance makes Vzz more positive, but uneven p orbitals, which aren't counted, often outweigh it."]}, "run_times": {"this_property": ["r²SCAN single point with electric field gradients, 2 runs (10 atoms): 15 s (1,176 k-points) and 27 s (2,352 k-points) on 16 vCPUs (AMD EPYC).", "r²SCAN single point (10 atoms, 512 k-points): 36 s on 4 vCPUs (AMD EPYC).", "Together these used 14 vCPU-minutes."]}}